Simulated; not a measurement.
{"material": "amorphous Hf₀.₆Sc₀.₄O₁.₈ on monolayer MoTe₂", "family": "amorphous insulators on monolayer channels", "design": {"channel": "MoTe2", "host": "Hf", "guest": "Sc", "share": 0.4, "nitrogen": 0}, "what": "one periodic stack of amorphous Hf₀.₆Sc₀.₄O₁.₈ and monolayer MoTe₂, with two interfaces", "formula": "Hf30Mo12Sc20H8O94Te24", "method": "A stack is periodic, with one perfect trigonal prismatic sheet of 12 formula units between the two faces of a film of the insulator. The film was melted and quenched alone by the learned potential PET-MAD, with every mass set to 25 u, and four hydrogens on each face, which extra anions balance (two H₂O in an oxide). Restraints kept it within 21 Å, the anions apart, and each hydrogen on an anion near its face. That potential, with D3's dispersion, laid the sheet on the film and set the stack's height. Then r²SCAN+rVV10 relaxed its atoms for up to about eight steps at Γ, and r²SCAN at one other k-point lined up the sheet and the film's middle by the potentials at their atoms. The insulator's edges are medians over 6 cells of the glass alone, which PET-MAD quenched and r²SCAN relaxed. They are from PBE0 with 1/ε∞ of exact exchange, in one snapshot of PET-MAD's zero-point and 300 K vibrations. The sheet is cut from the 2H crystal, as r²SCAN+rVV10 relaxes that. Its edges are the free sheet's in HSE06, each moved as spin–orbit coupling moves r²SCAN's. The code is our DFT code, but for the crystal, the spin–orbit shifts and the glass's ε∞, which are VASP's.", "check_against_measurements": {"summary": "This method failed its check, against 20 barriers for holes by photoemission on MoS₂ and WS₂ of one or more layers. A change of insulator was 1.31 eV off (root mean square), where 0.5 was allowed and predicting no change gives 1.28. The values were 1.0 eV off, and the worst, one each of TiO₂ and ZnO, 2.5 eV. Three changes of channel on silica were 0.95 eV off, against 0.57. Six conduction edges by internal photoemission were from 0.4 eV too low to 1.4 eV too high. These figures are from before hydrogen was tethered to the anions in the melt. The channel's gap, which the barrier for electrons subtracts, is unchecked, as are the density, the permittivity and the bonds.", "properties": {}}, "caveats": ["The barriers rest on the dipoles of the film's faces, which the potential and the assumed amount of hydrogen set, and the standard errors leave that out. The potential feels no long-range field, and nothing keeps a film unpolarised. So a stack's barriers are for the film's middle, between faces whose own can differ by 2 eV. An insulator that is grown on a sheet may meet it quite differently, and its screening of the sheet's gap isn't included.", "A stack has a gap if r²SCAN gives it over 0.3 eV at its one k-point. The others are averaged in, and the mean is unsound if they are the majority.", "By our own rule, a cell is partly crystallised if its cations' strongest Bragg peak is over half a perfect crystal's. Glassy ones have 0.15 to 0.4 of it, and some lie between.", "The hybrid's gaps of these glasses can miss those of real films by about 2 eV either way. Silica's is 9.9 eV against a measured 8.9 (Afanas'ev and Stesmans, 2000).", "The quick quench leaves defects in some films, such as molecules of water, or silicon with under four anions."], "this_stack": {"electron_barrier_ev": 1.924, "hole_barrier_ev": 2.777, "r2scan_gap_at_one_k_point_ev": 1.52}, "mean_of_all_stacks": {"electron_barrier_ev": 2.076, "hole_barrier_ev": 2.625, "percent_with_a_gap": 100.0}, "partly_crystallised": false, "strongest_bragg_peak_of_the_cations": 0.288, "closest_pair_across_without_hydrogen": {"atoms": "Te–O", "angstrom": 3.11}, "hydrogens_on_no_anion": 0, "oxygens_with_two_or_more_hydrogens": 0, "quench_ps": 13.8, "structure_from_learned_potential": {"lattice_angstrom": [[12.271, 0.0, 0.0], [-6.135, 10.627, 0.0], [0.0, 0.0, 24.061]], "sites_fractional": [["Mo", 0.1571, 0.6699, 0.0686], ["Te", 0.8233, 0.3357, 0.9952], ["Te", 0.8235, 0.3393, 0.1455], ["Mo", 0.3247, 0.004, 0.0716], ["Te", 0.9896, 0.6716, 0.9945], ["Te", 0.9889, 0.6705, 0.1405], ["Mo", 0.1564, 0.1707, 0.0713], ["Te", 0.8237, 0.8388, 0.9955], ["Te", 0.8227, 0.8378, 0.1449], ["Mo", 0.3222, 0.5041, 0.0704], ["Te", 0.9892, 0.1716, 0.9973], ["Te", 0.9898, 0.1719, 0.146], ["Mo", 0.491, 0.838, 0.0702], ["Te", 0.1561, 0.5024, 0.9951], ["Te", 0.1561, 0.5055, 0.1455], ["Mo", 0.4905, 0.3382, 0.0705], ["Te", 0.1598, 0.0041, 0.9976], ["Te", 0.1559, 0.0031, 0.1458], ["Mo", 0.6573, 0.6709, 0.0699], ["Te", 0.3224, 0.3367, 0.9959], ["Te", 0.3234, 0.3381, 0.1451], ["Mo", 0.8228, 0.0045, 0.0711], ["Te", 0.4899, 0.6706, 0.9959], ["Te", 0.4901, 0.6707, 0.1447], ["Mo", 0.6577, 0.1712, 0.0709], ["Te", 0.3249, 0.8387, 0.9954], ["Te", 0.3225, 0.8345, 0.1441], ["Mo", 0.8212, 0.5025, 0.0685], ["Te", 0.4904, 0.1702, 0.9962], ["Te", 0.4913, 0.1721, 0.1455], ["Mo", 0.9894, 0.839, 0.0699], ["Te", 0.6548, 0.5035, 0.9946], ["Te", 0.6581, 0.5047, 0.1447], ["Mo", 0.9899, 0.339, 0.0711], ["Te", 0.6575, 0.0043, 0.9957], ["Te", 0.6563, 0.0042, 0.1456], ["O", 0.0606, 0.4107, 0.3882], ["O", 0.5319, 0.2184, 0.5935], ["O", 0.9158, 0.7999, 0.3588], ["Hf", 0.1503, 0.1362, 0.6339], ["Hf", 0.2602, 0.5058, 0.3923], ["O", 0.8442, 0.9678, 0.4188], ["Sc", 0.5332, 0.8729, 0.5844], ["O", 0.424, 0.7634, 0.5142], ["O", 0.1603, 0.8181, 0.3779], ["O", 0.836, 0.64, 0.7369], ["Sc", 0.5394, 0.5652, 0.3648], ["O", 0.5116, 0.0103, 0.7283], ["O", 0.248, 0.8488, 0.2836], ["Sc", 0.7598, 0.4819, 0.3697], ["O", 0.244, 0.8989, 0.6081], ["Hf", 0.6292, 0.2109, 0.5261], ["O", 0.9468, 0.6853, 0.572], ["Hf", 0.0527, 0.2482, 0.7295], ["O", 0.0235, 0.0626, 0.6943], ["O", 0.2477, 0.5887, 0.3225], ["O", 0.5872, 0.6969, 0.2969], ["Hf", 0.3286, 0.4071, 0.5418], ["Hf", 0.3537, 0.0666, 0.5763], ["Sc", 0.9493, 0.5148, 0.5648], ["Hf", 0.3925, 0.2894, 0.7136], ["O", 0.6846, 0.9089, 0.5232], ["Sc", 0.3224, 0.7841, 0.3489], ["O", 0.4843, 0.0073, 0.5548], ["Sc", 0.2534, 0.0021, 0.4099], ["O", 0.4006, 0.1616, 0.7638], ["Hf", 0.6899, 0.8089, 0.7973], ["Sc", 0.8591, 0.242, 0.3492], ["O", 0.1089, 0.9813, 0.3105], ["Sc", 0.6952, 0.1052, 0.7058], ["O", 0.4155, 0.42, 0.6148], ["Hf", 0.5656, 0.7261, 0.476], ["O", 0.8773, 0.1476, 0.6942], ["O", 0.0237, 0.8017, 0.4638], ["Sc", 0.6732, 0.3696, 0.6325], ["Sc", 0.8603, 0.8019, 0.4428], ["O", 0.3098, 0.0214, 0.4936], ["O", 0.7005, 0.3029, 0.361], ["O", 0.3192, 0.7832, 0.751], ["O", 0.9701, 0.3591, 0.5534], ["Hf", 0.7942, 0.8581, 0.5631], ["O", 0.1387, 0.6109, 0.5892], ["O", 0.584, 0.8856, 0.4337], ["O", 0.8391, 0.2452, 0.436], ["O", 0.0388, 0.7557, 0.6795], ["O", 0.4976, 0.5163, 0.5024], ["O", 0.6499, 0.9513, 0.6515], ["O", 0.7553, 0.2633, 0.7535], ["Hf", 0.5029, 0.8244, 0.7144], ["Sc", 0.0548, 0.5055, 0.3133], ["O", 0.7673, 0.2503, 0.6435], ["Hf", 0.5944, 0.2426, 0.7837], ["O", 0.2109, 0.4528, 0.4789], ["O", 0.6927, 0.5641, 0.3187], ["O", 0.8398, 0.8163, 0.6394], ["Sc", 0.6649, 0.5194, 0.7658], ["O", 0.5076, 0.0845, 0.8384], ["O", 0.158, 0.0355, 0.5664], ["O", 0.9452, 0.9252, 0.5147], ["Sc", 0.0989, 0.8426, 0.5399], ["O", 0.2203, 0.2836, 0.6962], ["O", 0.2011, 0.9026, 0.7398], ["O", 0.0934, 0.0848, 0.8935], ["O", 0.6367, 0.7508, 0.7064], ["O", 0.4012, 0.1642, 0.3843], ["O", 0.5869, 0.0997, 0.4588], ["Hf", 0.0135, 0.7778, 0.7627], ["O", 0.5496, 0.3062, 0.4864], ["O", 0.9691, 0.5973, 0.3556], ["O", 0.9832, 0.1765, 0.4907], ["O", 0.7469, 0.4103, 0.5473], ["O", 0.3858, 0.6047, 0.6985], ["Sc", 0.368, 0.9761, 0.7757], ["O", 0.3057, 0.5471, 0.5735], ["O", 0.8071, 0.9191, 0.3082], ["O", 0.3924, 0.8015, 0.6449], ["O", 0.3198, 0.1564, 0.649], ["O", 0.1373, 0.6028, 0.6953], ["Hf", 0.2343, 0.6275, 0.5149], ["O", 0.0585, 0.6365, 0.2554], ["Hf", 0.7857, 0.7448, 0.2971], ["O", 0.5036, 0.7543, 0.7934], ["O", 0.9188, 0.7531, 0.2512], ["O", 0.5895, 0.3366, 0.7103], ["O", 0.2046, 0.7767, 0.5018], ["O", 0.2837, 0.2582, 0.4876], ["Hf", 0.5359, 0.5918, 0.6461], ["Sc", 0.2037, 0.5228, 0.6408], ["Hf", 0.224, 0.7919, 0.6753], ["O", 0.8854, 0.0351, 0.6037], ["Sc", 0.5612, 0.1314, 0.3798], ["Sc", 0.4179, 0.3084, 0.4267], ["O", 0.7034, 0.9598, 0.7522], ["O", 0.1109, 0.056, 0.421], ["O", 0.0133, 0.1652, 0.8011], ["Hf", 0.8261, 0.9504, 0.6887], ["Hf", 0.0552, 0.672, 0.4324], ["Sc", 0.7512, 0.0583, 0.462], ["O", 0.0376, 0.8807, 0.8362], ["Hf", 0.0562, 0.7795, 0.306], ["O", 0.5875, 0.7278, 0.589], ["O", 0.6738, 0.7339, 0.4032], ["O", 0.9182, 0.3573, 0.2864], ["O", 0.7521, 0.1482, 0.5413], ["O", 0.3575, 0.3625, 0.7917], ["O", 0.5962, 0.4647, 0.4124], ["O", 0.8266, 0.5724, 0.4465], ["Hf", 0.4268, 0.562, 0.7775], ["O", 0.6754, 0.545, 0.6314], ["O", 0.6499, 0.3965, 0.8212], ["Hf", 0.005, 0.3467, 0.4699], ["O", 0.3589, 0.412, 0.3755], ["O", 0.8676, 0.4928, 0.6494], ["Hf", 0.8651, 0.664, 0.6476], ["O", 0.7893, 0.9106, 0.862], ["Hf", 0.9619, 0.0028, 0.8348], ["O", 0.04, 0.4031, 0.7605], ["Hf", 0.666, 0.4989, 0.4925], ["Hf", 0.0991, 0.1115, 0.499], ["O", 0.5064, 0.4854, 0.7209], ["Sc", 0.4192, 0.9199, 0.4758], ["O", 0.6095, 0.6204, 0.8117], ["O", 0.2743, 0.5408, 0.8143], ["Hf", 0.6456, 0.8849, 0.3554], ["Hf", 0.8862, 0.2044, 0.6006], ["O", 0.8777, 0.88, 0.7633], ["O", 0.0372, 0.3537, 0.6556], ["O", 0.6933, 0.0688, 0.3574], ["O", 0.7276, 0.7054, 0.5058], ["O", 0.0574, 0.6634, 0.8004], ["O", 0.1547, 0.2515, 0.5757], ["O", 0.3941, 0.9477, 0.3963], ["O", 0.9799, 0.1752, 0.3408], ["Hf", 0.1642, 0.5911, 0.7767], ["O", 0.4879, 0.8368, 0.3175], ["Sc", 0.9076, 0.3855, 0.7013], ["O", 0.2339, 0.6607, 0.4236], ["O", 0.03, 0.5317, 0.4866], ["O", 0.4398, 0.6347, 0.4145], ["Hf", 0.9734, 0.023, 0.3572], ["H", 0.9751, 0.5868, 0.24], ["H", 0.1714, 0.0389, 0.2848], ["H", 0.5293, 0.7215, 0.2815], ["H", 0.2674, 0.8344, 0.2463], ["H", 0.1268, 0.1722, 0.9022], ["H", 0.09, 0.8913, 0.8678], ["H", 0.2974, 0.3094, 0.8191], ["H", 0.5008, 0.0967, 0.8775]]}, "structure_after_r2scan": {"lattice_angstrom": [[12.271, 0.0, 0.0], [-6.135, 10.627, 0.0], [0.0, 0.0, 24.061]], "sites_fractional": [["Mo", 0.0988, 0.6034, 0.0676], ["Te", 0.7634, 0.2696, 0.9921], ["Te", 0.762, 0.2701, 0.1437], ["Mo", 0.2609, 0.9347, 0.0678], ["Te", 0.9281, 0.6037, 0.9943], ["Te", 0.9252, 0.6, 0.1391], ["Mo", 0.0991, 0.1035, 0.0685], ["Te", 0.7624, 0.7701, 0.9932], ["Te", 0.7615, 0.7706, 0.1439], ["Mo", 0.2601, 0.4372, 0.0691], ["Te", 0.9301, 0.1047, 0.9953], ["Te", 0.9297, 0.1045, 0.1422], ["Mo", 0.4322, 0.7748, 0.0675], ["Te", 0.0966, 0.4374, 0.9927], ["Te", 0.0956, 0.439, 0.1445], ["Mo", 0.431, 0.2749, 0.0684], ["Te", 0.0952, 0.9354, 0.9938], ["Te", 0.0977, 0.9373, 0.1437], ["Mo", 0.5985, 0.6025, 0.0685], ["Te", 0.2638, 0.2736, 0.9948], ["Te", 0.2631, 0.2714, 0.1438], ["Mo", 0.7595, 0.9349, 0.0683], ["Te", 0.4301, 0.6039, 0.9945], ["Te", 0.4307, 0.6058, 0.1422], ["Mo", 0.5999, 0.1032, 0.0677], ["Te", 0.2637, 0.7708, 0.9923], ["Te", 0.2644, 0.7705, 0.142], ["Mo", 0.7561, 0.4313, 0.067], ["Te", 0.4303, 0.1049, 0.9947], ["Te", 0.4305, 0.1041, 0.1415], ["Mo", 0.9288, 0.7733, 0.0689], ["Te", 0.5947, 0.4373, 0.9917], ["Te", 0.5962, 0.4366, 0.1441], ["Mo", 0.9302, 0.2748, 0.0686], ["Te", 0.5979, 0.9376, 0.9917], ["Te", 0.5965, 0.9379, 0.1439], ["O", 0.0723, 0.4307, 0.3887], ["O", 0.5479, 0.2348, 0.5937], ["O", 0.9291, 0.8176, 0.3591], ["Hf", 0.1678, 0.1551, 0.6347], ["Hf", 0.2733, 0.5246, 0.3921], ["O", 0.8578, 0.9838, 0.4197], ["Sc", 0.548, 0.8893, 0.5849], ["O", 0.4379, 0.779, 0.5148], ["O", 0.1734, 0.8338, 0.3785], ["O", 0.8498, 0.6558, 0.7375], ["Sc", 0.553, 0.582, 0.365], ["O", 0.5239, 0.0222, 0.728], ["O", 0.2645, 0.8727, 0.2841], ["Sc", 0.7745, 0.499, 0.3689], ["O", 0.2584, 0.9148, 0.6094], ["Hf", 0.645, 0.2284, 0.526], ["O", 0.9617, 0.7023, 0.5732], ["Hf", 0.0653, 0.2603, 0.7306], ["O", 0.0375, 0.0778, 0.6934], ["O", 0.2615, 0.6084, 0.3225], ["O", 0.6009, 0.7177, 0.2984], ["Hf", 0.342, 0.4241, 0.5411], ["Hf", 0.3688, 0.0825, 0.5773], ["Sc", 0.9641, 0.5321, 0.566], ["Hf", 0.4078, 0.304, 0.715], ["O", 0.6988, 0.9243, 0.5231], ["Sc", 0.3361, 0.8029, 0.3485], ["O", 0.498, 0.0224, 0.5554], ["Sc", 0.2658, 0.0176, 0.4107], ["O", 0.4164, 0.1748, 0.7638], ["Hf", 0.703, 0.8256, 0.799], ["Sc", 0.8733, 0.2614, 0.3512], ["O", 0.1245, 0.0012, 0.3123], ["Sc", 0.7082, 0.1194, 0.7059], ["O", 0.4282, 0.4363, 0.6142], ["Hf", 0.5789, 0.7419, 0.4762], ["O", 0.8897, 0.1607, 0.6955], ["O", 0.0368, 0.8165, 0.4643], ["Sc", 0.6878, 0.3846, 0.6334], ["Sc", 0.8756, 0.8211, 0.4428], ["O", 0.3223, 0.0364, 0.4948], ["O", 0.713, 0.3185, 0.3624], ["O", 0.3317, 0.7955, 0.7508], ["O", 0.9836, 0.3762, 0.5544], ["Hf", 0.8079, 0.8736, 0.5635], ["O", 0.1541, 0.6291, 0.5912], ["O", 0.5955, 0.9009, 0.4342], ["O", 0.852, 0.2639, 0.4386], ["O", 0.0528, 0.7664, 0.6804], ["O", 0.5104, 0.5312, 0.5015], ["O", 0.6639, 0.966, 0.6518], ["O", 0.7687, 0.2775, 0.7537], ["Hf", 0.5156, 0.8394, 0.7153], ["Sc", 0.0672, 0.5247, 0.3112], ["O", 0.783, 0.2658, 0.6441], ["Hf", 0.6098, 0.2578, 0.7854], ["O", 0.2253, 0.4694, 0.479], ["O", 0.7069, 0.5831, 0.3189], ["O", 0.8521, 0.8302, 0.6399], ["Sc", 0.6792, 0.5338, 0.7668], ["O", 0.5221, 0.0962, 0.838], ["O", 0.1727, 0.0526, 0.5677], ["O", 0.9601, 0.9419, 0.5155], ["Sc", 0.114, 0.8602, 0.5401], ["O", 0.2357, 0.2986, 0.6986], ["O", 0.2138, 0.9149, 0.7407], ["O", 0.1204, 0.0966, 0.8894], ["O", 0.6487, 0.7651, 0.7066], ["O", 0.415, 0.1804, 0.3861], ["O", 0.6, 0.1149, 0.4594], ["Hf", 0.0284, 0.7891, 0.7639], ["O", 0.5657, 0.3237, 0.4861], ["O", 0.9828, 0.615, 0.355], ["O", 0.998, 0.1949, 0.4917], ["O", 0.7626, 0.4272, 0.5478], ["O", 0.3982, 0.6164, 0.6986], ["Sc", 0.3814, 0.99, 0.7763], ["O", 0.3186, 0.563, 0.5736], ["O", 0.822, 0.9378, 0.3093], ["O", 0.4065, 0.8142, 0.6448], ["O", 0.3368, 0.1737, 0.6497], ["O", 0.1507, 0.6129, 0.6963], ["Hf", 0.2485, 0.6448, 0.5157], ["O", 0.0778, 0.6607, 0.2546], ["Hf", 0.7998, 0.7632, 0.2966], ["O", 0.5161, 0.7681, 0.7937], ["O", 0.9342, 0.7731, 0.2517], ["O", 0.6053, 0.3518, 0.7118], ["O", 0.219, 0.7935, 0.5024], ["O", 0.2976, 0.2734, 0.4883], ["Hf", 0.5498, 0.6068, 0.6462], ["Sc", 0.2178, 0.5349, 0.6414], ["Hf", 0.2366, 0.8028, 0.6748], ["O", 0.8959, 0.0484, 0.6039], ["Sc", 0.5734, 0.1464, 0.3806], ["Sc", 0.4333, 0.3265, 0.4277], ["O", 0.7142, 0.9737, 0.7528], ["O", 0.1227, 0.0705, 0.4227], ["O", 0.0255, 0.1766, 0.8017], ["Hf", 0.8386, 0.9642, 0.6894], ["Hf", 0.0674, 0.6868, 0.4322], ["Sc", 0.7636, 0.074, 0.4618], ["O", 0.0446, 0.8865, 0.8373], ["Hf", 0.0708, 0.7988, 0.3058], ["O", 0.6018, 0.743, 0.5889], ["O", 0.6874, 0.751, 0.404], ["O", 0.9284, 0.3749, 0.2877], ["O", 0.7661, 0.1634, 0.5421], ["O", 0.3792, 0.3786, 0.7935], ["O", 0.6123, 0.4834, 0.4125], ["O", 0.8429, 0.5861, 0.4465], ["Hf", 0.4425, 0.5769, 0.7775], ["O", 0.6891, 0.5592, 0.6323], ["O", 0.6647, 0.4109, 0.8226], ["Hf", 0.0193, 0.3653, 0.4708], ["O", 0.3733, 0.4301, 0.3764], ["O", 0.882, 0.5081, 0.6503], ["Hf", 0.8792, 0.6797, 0.6486], ["O", 0.8045, 0.926, 0.8634], ["Hf", 0.9763, 0.0155, 0.8355], ["O", 0.0534, 0.4152, 0.7613], ["Hf", 0.6828, 0.5164, 0.4922], ["Hf", 0.1121, 0.1281, 0.5002], ["O", 0.5217, 0.5002, 0.7207], ["Sc", 0.4322, 0.9351, 0.4764], ["O", 0.625, 0.6367, 0.8115], ["O", 0.2894, 0.5526, 0.8141], ["Hf", 0.6589, 0.9013, 0.3561], ["Hf", 0.901, 0.2196, 0.6005], ["O", 0.8892, 0.8969, 0.7639], ["O", 0.0507, 0.3661, 0.6562], ["O", 0.71, 0.0864, 0.3615], ["O", 0.7426, 0.7207, 0.5057], ["O", 0.072, 0.6747, 0.8005], ["O", 0.1681, 0.2683, 0.5765], ["O", 0.4064, 0.9641, 0.3974], ["O", 0.9952, 0.1944, 0.3438], ["Hf", 0.1792, 0.6034, 0.7775], ["O", 0.5031, 0.8603, 0.3182], ["Sc", 0.9225, 0.3999, 0.7019], ["O", 0.2485, 0.6775, 0.4244], ["O", 0.045, 0.5496, 0.488], ["O", 0.4534, 0.652, 0.4143], ["Hf", 0.9874, 0.0412, 0.358], ["H", 0.001, 0.62, 0.2327], ["H", 0.1886, 0.06, 0.2875], ["H", 0.5414, 0.7358, 0.2799], ["H", 0.2801, 0.853, 0.247], ["H", 0.1508, 0.1839, 0.8975], ["H", 0.0978, 0.9004, 0.8692], ["H", 0.3238, 0.3285, 0.823], ["H", 0.5176, 0.0999, 0.8779]]}, "definitions": "The barrier for holes is the channel's valence edge less the insulator's, and that for electrons is the insulator's conduction edge less the channel's. By our own rule, the glass's valence edge passes over one filled level for every 20 anions, which in oxides usually puts it 0.2 to 0.7 eV under the highest, and with nitrogen can put it further. Its conduction edge passes over up to as many empty levels that are spread over fewer than ten atoms.", "run_times": ["r²SCAN and HSE06 on the channel in our DFT code, 2 runs (3 to 12 atoms): 17 to 235 s each on 16 vCPUs (AMD EPYC, Intel Xeon).", "melt, quench and vibrations of the glass with PET-MAD, 6 runs (98 atoms): 1,134 to 1,281 s each on 4 vCPUs (Intel Xeon).", "r²SCAN relaxation of the glass in our DFT code, 6 runs (98 atoms): 154 to 332 s each on 16 vCPUs (AMD EPYC, Intel Xeon).", "levels of the glass in our DFT code, once with HSE06 and twice with dielectric-dependent PBE0, 6 runs (98 atoms): 350 to 711 s each on 16 vCPUs (AMD EPYC, Intel Xeon).", "melt and quench of the film with PET-MAD, 16 runs (152 atoms): 2,460 to 2,853 s each on 4 vCPUs (AMD EPYC).", "relaxation of the sheet on the film with PET-MAD and D3, 16 runs (188 atoms): 469 to 1,089 s each on 4 vCPUs (AMD EPYC).", "r²SCAN+rVV10 relaxation of the stack in our DFT code, 16 runs (188 atoms): 131 to 362 s each on 16 vCPUs (AMD EPYC, Intel Xeon)."]}